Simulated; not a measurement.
{"formula": "CsNi(CN)2Br", "space_group": "I4/mmm", "property": "electronic permittivity and Born charges", "method": {"name": "HSE06 perturbation theory, with the ions held, on the structure from r²SCAN, in its magnetic order and averaged over that order's domains", "program": "dft", "known_error": "In our tests of HSE06 on 15 magnetic insulators, beside four in which it gave no value or didn't finish, the electronic permittivity was typically 6% from the measured one, and no crystal's mean error was much over 10%, except in two compounds of Eu, whose values were 20 and 51% too high."}, "notes": ["The indices and the reflectance, at normal incidence, hold well below the gap and above the vibrations, and the polarisability is by Clausius and Mossotti's relation. A single permittivity is a mean over directions, and the single index and the reflectance follow from the mean electronic permittivity. The principal indices are listed lowest first, and the birefringence is their spread.", "Tensors have x along a and y in the plane of a and b, and a Born tensor is that of the atom at its site's listed position, with a row for each direction of the field. An element's sites are numbered in the structure's order.", "The structure's stability wasn't tested in HSE06.", "The remaining notes are on the crystal's structure and ground state.", "r²SCAN can choose the wrong magnetic order, or give one to a crystal that really has none."], "caution": "The crystal's structure or ground state is in some doubt; see the notes after the results.", "structure": {"cell": {"a": 7.124, "c": 11.552}, "sites": [["Cs", "4d", 0, 0.5, 0.25], ["Ni", "2a", 0, 0, 0], ["Ni", "2b", 0, 0, 0.5], ["C", "8h", 0.1827, 0.1827, 0], ["N", "8h", 0.2981, 0.2981, 0], ["Br", "4e", 0, 0, 0.2734]], "relaxed_in": "r²SCAN", "starting_structure": "a calculated one from the Open Quantum Materials Database"}, "values": {"electronic_permittivity": 3.14, "refractive_index": 1.77, "principal_refractive_indices": [1.769, 1.769, 1.777], "birefringence": 0.007, "reflectance_below_the_gap": 0.078, "electronic_polarisability_Å3_per_formula_unit": 14.6, "electronic_permittivity_tensor": [[3.13, 0, 0], [0, 3.13, 0], [0, 0, 3.16]], "born_charges_e": [{"site": "Cs", "mean": 1.3, "tensor": [[1.38, 0, 0], [0, 1.38, 0], [0, 0, 1.13]]}, {"site": "Ni1", "mean": 0.06, "tensor": [[-0.63, 0, 0], [0, -0.63, 0], [0, 0, 1.44]]}, {"site": "Ni2", "mean": 2.14, "tensor": [[1.9, 0, 0], [0, 1.9, 0], [0, 0, 2.61]]}, {"site": "C", "mean": 0.32, "tensor": [[0.57, 0.28, 0], [0.28, 0.57, 0], [0, 0, -0.19]]}, {"site": "N", "mean": -0.88, "tensor": [[-1.05, -0.52, 0], [-0.52, -1.05, 0], [0, 0, -0.53]]}, {"site": "Br", "mean": -1.28, "tensor": [[-1.06, 0, 0], [0, -1.06, 0], [0, 0, -1.71]]}]}, "ground_state": {"method": "r²SCAN", "program": "dft", "energy_above_hull_meV_per_atom": 161, "magnetic_order": "antiferromagnetic"}, "notes_on_the_results": {"notes": ["The remaining notes are on the crystal's structure and ground state.", "Without a U, the gap in r²SCAN of a compound with moments on an open d shell can be several times too narrow."]}, "run_times": {"this_property": ["HSE06 single point (28 atoms, 15 k-points, spin-polarised): 77 s on 16 vCPUs (Intel Xeon).", "HSE06 DFPT permittivity and Born charges with their ground state (28 atoms, 15 k-points, spin-polarised): 42 min on 32 vCPUs (Intel Xeon).", "Together these used 23 vCPU-hours."]}}